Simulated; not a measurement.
{"material": "amorphous Y₀.₆Ta₀.₄O₁.₉ on GaN", "family": "amorphous insulators on GaN and silicon carbide", "design": {"channel": "GaN", "host": "Y", "guest": "Ta", "share": 0.4, "nitrogen": 0}, "what": "one periodic stack of amorphous Y₀.₆Ta₀.₄O₁.₉ and GaN(0001), with two interfaces", "formula": "Ga120Ta14Y22H18N120O77", "method": "Quenched from the melt with the learned potential PET-MAD, and partly relaxed in r²SCAN with the channel's inner planes held. The barriers use this stack's line-up, HSE06 edges for the channel, and dielectric-dependent PBE0 edges for the vibrating glass. The channel is two mirrored halves, whose backs are capped with hydrogen and face each other across a gap.", "check_against_measurements": {"summary": "Barriers for holes were compared with 18 photoemission values from three groups, mostly of simple oxides on GaN. A change of insulator within one group's values was 0.63 eV off, against 1.03 eV for predicting no change, but among the metal oxides alone it was hardly better than predicting no change. Barriers for electrons failed the same check (1.6 eV off, no better than no change), and oxynitrides, the interface's own dipole and the other properties are unchecked.", "properties": {"barrier for holes": {"bar": "missed, with an error in a change of 0.63 eV, where 0.5 was allowed and predicting no change gives 1.03", "least_change_taken_as_resolved": "0.65 eV"}}, "failed": {"barrier for electrons": "an error in a change of 1.63 eV, against a bar of 0.50 and 1.60 for predicting no change"}}, "known_limit": "Against 12 measured cases on GaN and SiC, ten of this method's conduction edges were within about 0.8 eV, as often high as low. MgO's was about 3 eV too low, and that of an oxide of Al and Ti 1.5 eV too high. So a change in the barrier for electrons between insulators was no better than predicting none.", "caveats": ["By our own rule, a cell is partly crystallised if its cations' strongest Bragg peak is over half a perfect crystal's. Glassy ones have 0.15 to 0.4 of it, and some lie between.", "The hybrid's gaps of these glasses can miss those of real films by about 2 eV either way. Silica's is 9.9 eV against a measured 8.9 (Afanas'ev and Stesmans, 2000), and MgO's barriers on GaN are 2.3 eV for holes and 0.1 for electrons, against a measured 1.2 and 2.8 (Supardan and colleagues, 2019)."], "quench_ps": 13.8, "partly_crystallised": false, "strongest_bragg_peak_of_the_cations": 0.276, "barriers_ev": {"electrons": 1.601, "holes": 1.086}, "r2scan_gap_at_one_k_point_ev": 2.363, "largest_force_left_ev_angstrom": 0.119, "structure_from_learned_potential": {"lattice_angstrom": [[9.567, 5.524, 0.0], [-9.567, 5.524, 0.0], [0.0, 0.0, 46.473]], "sites_fractional": [["Ga", 0.9986, 0.4981, 0.6034], ["Ga", 0.1649, 0.8281, 0.6041], ["Ga", 0.0, 0.9966, 0.6033], ["Ga", 0.164, 0.3301, 0.6036], ["Ga", 0.3341, 0.6627, 0.6042], ["Ga", 0.331, 0.1618, 0.6031], ["Ga", 0.4992, 0.4947, 0.6027], ["Ga", 0.6659, 0.8294, 0.6026], ["Ga", 0.5002, 0.998, 0.604], ["Ga", 0.6656, 0.3256, 0.6028], ["Ga", 0.8319, 0.662, 0.6039], ["Ga", 0.8292, 0.163, 0.6036], ["N", 0.1676, 0.6642, 0.5901], ["N", 0.3316, 0.9941, 0.5902], ["N", 0.1645, 0.1635, 0.5898], ["N", 0.3318, 0.4957, 0.5897], ["N", 0.5001, 0.831, 0.5902], ["N", 0.4982, 0.3265, 0.5896], ["N", 0.6664, 0.6626, 0.5895], ["N", 0.8342, 0.9983, 0.5901], ["N", 0.6647, 0.1607, 0.5887], ["N", 0.8307, 0.4965, 0.5898], ["N", 0.9989, 0.8292, 0.5901], ["N", 0.9967, 0.3306, 0.5902], ["Ga", 0.1671, 0.6666, 0.5481], ["Ga", 0.3333, 0.999, 0.5481], ["Ga", 0.1664, 0.1664, 0.5478], ["Ga", 0.3331, 0.4996, 0.5479], ["Ga", 0.4999, 0.8332, 0.5481], ["Ga", 0.4998, 0.3323, 0.5478], ["Ga", 0.6669, 0.6661, 0.5477], ["Ga", 0.8337, 0.0001, 0.5479], ["Ga", 0.6664, 0.1657, 0.5474], ["Ga", 0.833, 0.4997, 0.5479], ["Ga", 1.0, 0.8327, 0.548], ["Ga", 0.9995, 0.3331, 0.5481], ["N", 0.0, 0.5, 0.5341], ["N", 0.1667, 0.8333, 0.5341], ["N", 0.0, 0.0, 0.5341], ["N", 0.1667, 0.3333, 0.5341], ["N", 0.3333, 0.6667, 0.5341], ["N", 0.3333, 0.1667, 0.5341], ["N", 0.5, 0.5, 0.5341], ["N", 0.6667, 0.8333, 0.5341], ["N", 0.5, 0.0, 0.5341], ["N", 0.6667, 0.3333, 0.5341], ["N", 0.8333, 0.6667, 0.5341], ["N", 0.8333, 0.1667, 0.5341], ["Ga", 0.0, 0.5, 0.492], ["Ga", 0.1667, 0.8333, 0.492], ["Ga", 0.0, 0.0, 0.492], ["Ga", 0.1667, 0.3333, 0.492], ["Ga", 0.3333, 0.6667, 0.492], ["Ga", 0.3333, 0.1667, 0.492], ["Ga", 0.5, 0.5, 0.492], ["Ga", 0.6667, 0.8333, 0.492], ["Ga", 0.5, 0.0, 0.492], ["Ga", 0.6667, 0.3333, 0.492], ["Ga", 0.8333, 0.6667, 0.492], ["Ga", 0.8333, 0.1667, 0.492], ["N", 0.1667, 0.6667, 0.4782], ["N", 0.3333, 1.0, 0.4782], ["N", 0.1667, 0.1667, 0.4782], ["N", 0.3333, 0.5, 0.4782], ["N", 0.5, 0.8333, 0.4782], ["N", 0.5, 0.3333, 0.4782], ["N", 0.6667, 0.6667, 0.4782], ["N", 0.8333, 1.0, 0.4782], ["N", 0.6667, 0.1667, 0.4782], ["N", 0.8333, 0.5, 0.4782], ["N", 0.0, 0.8333, 0.4782], ["N", 1.0, 0.3333, 0.4782], ["Ga", 0.1667, 0.6667, 0.4361], ["Ga", 0.3333, 1.0, 0.4361], ["Ga", 0.1667, 0.1667, 0.4361], ["Ga", 0.3333, 0.5, 0.4361], ["Ga", 0.5, 0.8333, 0.4361], ["Ga", 0.5, 0.3333, 0.4361], ["Ga", 0.6667, 0.6667, 0.4361], ["Ga", 0.8333, 1.0, 0.4361], ["Ga", 0.6667, 0.1667, 0.4361], ["Ga", 0.8333, 0.5, 0.4361], ["Ga", 0.0, 0.8333, 0.4361], ["Ga", 1.0, 0.3333, 0.4361], ["N", 0.0, 0.5, 0.4223], ["N", 0.1667, 0.8333, 0.4223], ["N", 0.0, 0.0, 0.4223], ["N", 0.1667, 0.3333, 0.4223], ["N", 0.3333, 0.6667, 0.4223], ["N", 0.3333, 0.1667, 0.4223], ["N", 0.5, 0.5, 0.4223], ["N", 0.6667, 0.8333, 0.4223], ["N", 0.5, 0.0, 0.4223], ["N", 0.6667, 0.3333, 0.4223], ["N", 0.8333, 0.6667, 0.4223], ["N", 0.8333, 0.1667, 0.4223], ["Ga", 0.0, 0.5, 0.3802], ["Ga", 0.1667, 0.8333, 0.3802], ["Ga", 0.0, 0.0, 0.3802], ["Ga", 0.1667, 0.3333, 0.3802], ["Ga", 0.3333, 0.6667, 0.3802], ["Ga", 0.3333, 0.1667, 0.3802], ["Ga", 0.5, 0.5, 0.3802], ["Ga", 0.6667, 0.8333, 0.3802], ["Ga", 0.5, 0.0, 0.3802], ["Ga", 0.6667, 0.3333, 0.3802], ["Ga", 0.8333, 0.6667, 0.3802], ["Ga", 0.8333, 0.1667, 0.3802], ["N", 0.1667, 0.6667, 0.3664], ["N", 0.3333, 1.0, 0.3664], ["N", 0.1667, 0.1667, 0.3664], ["N", 0.3333, 0.5, 0.3664], ["N", 0.5, 0.8333, 0.3664], ["N", 0.5, 0.3333, 0.3664], ["N", 0.6667, 0.6667, 0.3664], ["N", 0.8333, 1.0, 0.3664], ["N", 0.6667, 0.1667, 0.3664], ["N", 0.8333, 0.5, 0.3664], ["N", 0.0, 0.8333, 0.3664], ["N", 1.0, 0.3333, 0.3664], ["H", 0.3333, 1.0, 0.3445], ["H", 0.1667, 0.1667, 0.3445], ["H", 0.3333, 0.5, 0.3445], ["H", 0.5, 0.8333, 0.3445], ["H", 0.6667, 0.6667, 0.3445], ["H", 0.6667, 0.1667, 0.3445], ["H", 0.8333, 0.5, 0.3445], ["H", 0.0, 0.8333, 0.3445], ["H", 1.0, 0.3333, 0.3445], ["Ga", 0.0091, 0.499, 0.0023], ["Ga", 0.1576, 0.8235, 0.9996], ["Ga", 0.0071, 0.0047, 0.0003], ["Ga", 0.171, 0.3335, 0.999], ["Ga", 0.3401, 0.6759, 0.0018], ["Ga", 0.339, 0.1683, 0.9975], ["Ga", 0.503, 0.5042, 0.007], ["Ga", 0.67, 0.8399, 0.9968], ["Ga", 0.5016, 0.0042, 0.9992], ["Ga", 0.6821, 0.3508, 0.9988], ["Ga", 0.8332, 0.6769, 0.0027], ["Ga", 0.8351, 0.1681, 0.9968], ["N", 0.1703, 0.6677, 0.0151], ["N", 0.3292, 0.9951, 0.0124], ["N", 0.1764, 0.1726, 0.0138], ["N", 0.3348, 0.503, 0.0138], ["N", 0.5069, 0.8416, 0.0142], ["N", 0.5081, 0.3381, 0.0126], ["N", 0.6657, 0.6733, 0.0148], ["N", 0.8369, 0.0039, 0.0125], ["N", 0.6712, 0.1761, 0.0119], ["N", 0.8444, 0.5111, 0.0144], ["N", 0.0019, 0.8379, 0.0152], ["N", 0.0021, 0.3296, 0.0136], ["Ga", 0.167, 0.6675, 0.0566], ["Ga", 0.3326, 0.9988, 0.0548], ["Ga", 0.1682, 0.1674, 0.0554], ["Ga", 0.3314, 0.4998, 0.0565], ["Ga", 0.502, 0.8353, 0.0556], ["Ga", 0.5007, 0.3315, 0.056], ["Ga", 0.6678, 0.6697, 0.0569], ["Ga", 0.8336, 0.0007, 0.0547], ["Ga", 0.6679, 0.1677, 0.0548], ["Ga", 0.8346, 0.501, 0.0562], ["Ga", 0.0013, 0.8348, 0.0565], ["Ga", 0.9996, 0.3315, 0.0556], ["N", 0.0, 0.5, 0.0697], ["N", 0.1667, 0.8333, 0.0697], ["N", 0.0, 0.0, 0.0697], ["N", 0.1667, 0.3333, 0.0697], ["N", 0.3333, 0.6667, 0.0697], ["N", 0.3333, 0.1667, 0.0697], ["N", 0.5, 0.5, 0.0697], ["N", 0.6667, 0.8333, 0.0697], ["N", 0.5, 0.0, 0.0697], ["N", 0.6667, 0.3333, 0.0697], ["N", 0.8333, 0.6667, 0.0697], ["N", 0.8333, 0.1667, 0.0697], ["Ga", 0.0, 0.5, 0.1118], ["Ga", 0.1667, 0.8333, 0.1118], ["Ga", 0.0, 0.0, 0.1118], ["Ga", 0.1667, 0.3333, 0.1118], ["Ga", 0.3333, 0.6667, 0.1118], ["Ga", 0.3333, 0.1667, 0.1118], ["Ga", 0.5, 0.5, 0.1118], ["Ga", 0.6667, 0.8333, 0.1118], ["Ga", 0.5, 0.0, 0.1118], ["Ga", 0.6667, 0.3333, 0.1118], ["Ga", 0.8333, 0.6667, 0.1118], ["Ga", 0.8333, 0.1667, 0.1118], ["N", 0.1667, 0.6667, 0.1255], ["N", 0.3333, 1.0, 0.1255], ["N", 0.1667, 0.1667, 0.1255], ["N", 0.3333, 0.5, 0.1255], ["N", 0.5, 0.8333, 0.1255], ["N", 0.5, 0.3333, 0.1255], ["N", 0.6667, 0.6667, 0.1255], ["N", 0.8333, 1.0, 0.1255], ["N", 0.6667, 0.1667, 0.1255], ["N", 0.8333, 0.5, 0.1255], ["N", 0.0, 0.8333, 0.1255], ["N", 1.0, 0.3333, 0.1255], ["Ga", 0.1667, 0.6667, 0.1677], ["Ga", 0.3333, 1.0, 0.1677], ["Ga", 0.1667, 0.1667, 0.1677], ["Ga", 0.3333, 0.5, 0.1677], ["Ga", 0.5, 0.8333, 0.1677], ["Ga", 0.5, 0.3333, 0.1677], ["Ga", 0.6667, 0.6667, 0.1677], ["Ga", 0.8333, 1.0, 0.1677], ["Ga", 0.6667, 0.1667, 0.1677], ["Ga", 0.8333, 0.5, 0.1677], ["Ga", 0.0, 0.8333, 0.1677], ["Ga", 1.0, 0.3333, 0.1677], ["N", 0.0, 0.5, 0.1814], ["N", 0.1667, 0.8333, 0.1814], ["N", 0.0, 0.0, 0.1814], ["N", 0.1667, 0.3333, 0.1814], ["N", 0.3333, 0.6667, 0.1814], ["N", 0.3333, 0.1667, 0.1814], ["N", 0.5, 0.5, 0.1814], ["N", 0.6667, 0.8333, 0.1814], ["N", 0.5, 0.0, 0.1814], ["N", 0.6667, 0.3333, 0.1814], ["N", 0.8333, 0.6667, 0.1814], ["N", 0.8333, 0.1667, 0.1814], ["Ga", 0.0, 0.5, 0.2235], ["Ga", 0.1667, 0.8333, 0.2235], ["Ga", 0.0, 0.0, 0.2235], ["Ga", 0.1667, 0.3333, 0.2235], ["Ga", 0.3333, 0.6667, 0.2235], ["Ga", 0.3333, 0.1667, 0.2235], ["Ga", 0.5, 0.5, 0.2235], ["Ga", 0.6667, 0.8333, 0.2235], ["Ga", 0.5, 0.0, 0.2235], ["Ga", 0.6667, 0.3333, 0.2235], ["Ga", 0.8333, 0.6667, 0.2235], ["Ga", 0.8333, 0.1667, 0.2235], ["N", 0.1667, 0.6667, 0.2373], ["N", 0.3333, 1.0, 0.2373], ["N", 0.1667, 0.1667, 0.2373], ["N", 0.3333, 0.5, 0.2373], ["N", 0.5, 0.8333, 0.2373], ["N", 0.5, 0.3333, 0.2373], ["N", 0.6667, 0.6667, 0.2373], ["N", 0.8333, 1.0, 0.2373], ["N", 0.6667, 0.1667, 0.2373], ["N", 0.8333, 0.5, 0.2373], ["N", 0.0, 0.8333, 0.2373], ["N", 1.0, 0.3333, 0.2373], ["H", 0.3333, 1.0, 0.2593], ["H", 0.1667, 0.1667, 0.2593], ["H", 0.3333, 0.5, 0.2593], ["H", 0.5, 0.8333, 0.2593], ["H", 0.6667, 0.6667, 0.2593], ["H", 0.6667, 0.1667, 0.2593], ["H", 0.8333, 0.5, 0.2593], ["H", 0.0, 0.8333, 0.2593], ["H", 1.0, 0.3333, 0.2593], ["Y", 0.1985, 0.5205, 0.9338], ["Y", 0.5827, 0.7712, 0.7886], ["O", 0.7153, 0.6837, 0.6939], ["O", 0.2827, 0.7768, 0.7464], ["Y", 0.4944, 0.8309, 0.9352], ["O", 0.1562, 0.6499, 0.6931], ["O", 0.3265, 0.2267, 0.8223], ["O", 0.9899, 0.0667, 0.7432], ["Y", 0.1843, 0.1511, 0.863], ["Y", 0.387, 0.8174, 0.6761], ["Y", 0.7379, 0.1076, 0.8536], ["O", 0.2548, 0.9796, 0.8533], ["O", 0.9264, 0.6562, 0.7558], ["Ta", 0.9381, 0.3694, 0.7923], ["Ta", 0.6206, 0.1388, 0.7846], ["O", 0.689, 0.4473, 0.8576], ["O", 0.4429, 0.5979, 0.7579], ["O", 0.3346, 0.9321, 0.909], ["Y", 0.2427, 0.5528, 0.7346], ["O", 0.8782, 0.2624, 0.7561], ["O", 0.475, 0.4514, 0.7006], ["O", 0.6547, 0.8317, 0.9584], ["O", 0.0963, 0.7743, 0.9602], ["O", 0.3758, 0.6579, 0.9043], ["Ta", 0.1793, 0.9976, 0.669], ["O", 0.6021, 0.1342, 0.7427], ["O", 0.7915, 0.1936, 0.8096], ["O", 0.874, 0.3352, 0.8618], ["O", 0.6678, 0.3039, 0.6419], ["O", 0.7396, 0.3996, 0.9592], ["O", 0.0197, 0.504, 0.9617], ["O", 0.2062, 0.3527, 0.7623], ["Y", 0.6424, 0.4557, 0.6711], ["O", 0.8365, 0.6653, 0.6447], ["O", 0.9261, 0.5934, 0.9093], ["O", 0.8277, 0.2215, 0.697], ["O", 0.8133, 0.1549, 0.6435], ["O", 0.4726, 0.9116, 0.8562], ["O", 0.4143, 0.6387, 0.8175], ["Y", 0.7709, 0.3537, 0.7284], ["O", 0.6956, 0.8093, 0.7405], ["Y", 0.3682, 0.0208, 0.7366], ["Ta", 0.058, 0.3569, 0.864], ["Ta", 0.8688, 0.8689, 0.8272], ["O", 0.5115, 0.0056, 0.6439], ["O", 0.4295, 0.2205, 0.8752], ["O", 0.0489, 0.0179, 0.8226], ["Y", 0.7483, 0.5472, 0.7893], ["O", 0.1385, 0.9085, 0.7582], ["O", 0.3483, 0.6616, 0.6433], ["O", 0.4208, 0.6582, 0.7024], ["Y", 0.3139, 0.4162, 0.8064], ["O", 0.2969, 0.1243, 0.6419], ["O", 0.3096, 0.1818, 0.7423], ["Ta", 0.1681, 0.2171, 0.7339], ["O", 0.882, 0.7374, 0.848], ["O", 0.1472, 0.1178, 0.693], ["O", 0.1643, 0.3545, 0.7056], ["Y", 0.2338, 0.0034, 0.8065], ["O", 0.0705, 0.3457, 0.9045], ["Ta", 0.5277, 0.3175, 0.8403], ["Y", 0.3502, 0.6788, 0.859], ["O", 0.9097, 0.5077, 0.8111], ["O", 0.9639, 0.1526, 0.8617], ["O", 0.8337, 0.172, 0.9563], ["O", 0.6175, 0.1188, 0.8932], ["O", 0.0758, 0.5267, 0.7655], ["O", 0.997, 0.9811, 0.6444], ["Y", 0.1988, 0.9907, 0.9375], ["O", 0.6072, 0.2582, 0.6937], ["O", 0.1579, 0.7749, 0.806], ["O", 0.1275, 0.0866, 0.9063], ["O", 0.8558, 0.5219, 0.6937], ["O", 0.7976, 0.7781, 0.7918], ["O", 0.8508, 0.9682, 0.6928], ["Y", 0.3382, 0.4818, 0.6682], ["O", 0.692, 0.8252, 0.6419], ["O", 0.3618, 0.1606, 0.9593], ["O", 0.302, 0.9661, 0.6914], ["O", 0.0763, 0.3691, 0.8151], ["Ta", 0.8234, 0.8264, 0.6663], ["O", 0.7127, 0.3406, 0.7768], ["Y", 0.9168, 0.5581, 0.8606], ["O", 0.3362, 0.684, 0.9629], ["Ta", 0.4173, 0.0263, 0.8759], ["O", 0.171, 0.3412, 0.9594], ["O", 0.6403, 0.9786, 0.7767], ["O", 0.4234, 0.0459, 0.7839], ["Ta", 0.9172, 0.594, 0.9482], ["O", 0.6545, 0.5338, 0.7459], ["Ta", 0.0125, 0.6448, 0.6716], ["Y", 0.9924, 0.1896, 0.6728], ["O", 0.5689, 0.1785, 0.8287], ["O", 0.0371, 0.0163, 0.9618], ["Ta", 0.5639, 0.6119, 0.7257], ["O", 0.2457, 0.3834, 0.8553], ["O", 0.0011, 0.8218, 0.6887], ["O", 0.7221, 0.9007, 0.8356], ["O", 0.8158, 0.6717, 0.9634], ["Ta", 0.1168, 0.7238, 0.7685], ["Y", 0.014, 0.1604, 0.9345], ["Y", 0.9181, 0.8372, 0.7351], ["O", 0.9993, 0.5244, 0.6425], ["Ta", 0.6623, 0.1519, 0.6693], ["O", 0.5447, 0.4586, 0.8118], ["Y", 0.665, 0.1985, 0.9377], ["Y", 0.7513, 0.038, 0.731], ["O", 0.1493, 0.8216, 0.645], ["O", 0.1255, 0.5621, 0.8636], ["O", 0.1544, 0.325, 0.6429], ["O", 0.5001, 0.4792, 0.6417], ["O", 0.5856, 0.9879, 0.6948], ["O", 0.5193, 0.0146, 0.9597]]}, "structure_after_r2scan": {"lattice_angstrom": [[9.567, 5.524, 0.0], [-9.567, 5.524, 0.0], [0.0, 0.0, 46.473]], "sites_fractional": [["Ga", 0.9981, 0.4982, 0.6037], ["Ga", 0.1644, 0.8282, 0.6045], ["Ga", 0.9993, 0.9964, 0.6037], ["Ga", 0.163, 0.3295, 0.6039], ["Ga", 0.3334, 0.6628, 0.6041], ["Ga", 0.3305, 0.1617, 0.6034], ["Ga", 0.4985, 0.4946, 0.6031], ["Ga", 0.6656, 0.8294, 0.6027], ["Ga", 0.4999, 0.9982, 0.604], ["Ga", 0.6652, 0.3258, 0.6031], ["Ga", 0.8312, 0.6619, 0.6042], ["Ga", 0.8288, 0.1633, 0.6038], ["N", 0.1667, 0.6644, 0.5903], ["N", 0.331, 0.9942, 0.5904], ["N", 0.1641, 0.163, 0.59], ["N", 0.3311, 0.4955, 0.5899], ["N", 0.4999, 0.8312, 0.5902], ["N", 0.4977, 0.3265, 0.5899], ["N", 0.666, 0.6626, 0.5897], ["N", 0.834, 0.9986, 0.5903], ["N", 0.6646, 0.161, 0.5889], ["N", 0.8305, 0.4966, 0.59], ["N", 0.9984, 0.8293, 0.5904], ["N", 0.9962, 0.3308, 0.5904], ["Ga", 0.167, 0.6667, 0.5482], ["Ga", 0.3331, 0.999, 0.5482], ["Ga", 0.1664, 0.1664, 0.548], ["Ga", 0.333, 0.4995, 0.5481], ["Ga", 0.4999, 0.8333, 0.5481], ["Ga", 0.4997, 0.3323, 0.548], ["Ga", 0.6668, 0.666, 0.5479], ["Ga", 0.8338, 0.0003, 0.5481], ["Ga", 0.6664, 0.1658, 0.5476], ["Ga", 0.8329, 0.4998, 0.5481], ["Ga", 0.9999, 0.8327, 0.5482], ["Ga", 0.9995, 0.3332, 0.5482], ["N", 0.0, 0.5, 0.5341], ["N", 0.1667, 0.8333, 0.5341], ["N", 0.0, 0.0, 0.5341], ["N", 0.1667, 0.3333, 0.5341], ["N", 0.3333, 0.6667, 0.5341], ["N", 0.3333, 0.1667, 0.5341], ["N", 0.5, 0.5, 0.5341], ["N", 0.6667, 0.8333, 0.5341], ["N", 0.5, 0.0, 0.5341], ["N", 0.6667, 0.3333, 0.5341], ["N", 0.8333, 0.6667, 0.5341], ["N", 0.8333, 0.1667, 0.5341], ["Ga", 0.0, 0.5, 0.492], ["Ga", 0.1667, 0.8333, 0.492], ["Ga", 0.0, 0.0, 0.492], ["Ga", 0.1667, 0.3333, 0.492], ["Ga", 0.3333, 0.6667, 0.492], ["Ga", 0.3333, 0.1667, 0.492], ["Ga", 0.5, 0.5, 0.492], ["Ga", 0.6667, 0.8333, 0.492], ["Ga", 0.5, 0.0, 0.492], ["Ga", 0.6667, 0.3333, 0.492], ["Ga", 0.8333, 0.6667, 0.492], ["Ga", 0.8333, 0.1667, 0.492], ["N", 0.1667, 0.6667, 0.4782], ["N", 0.3333, 1.0, 0.4782], ["N", 0.1667, 0.1667, 0.4782], ["N", 0.3333, 0.5, 0.4782], ["N", 0.5, 0.8333, 0.4782], ["N", 0.5, 0.3333, 0.4782], ["N", 0.6667, 0.6667, 0.4782], ["N", 0.8333, 1.0, 0.4782], ["N", 0.6667, 0.1667, 0.4782], ["N", 0.8333, 0.5, 0.4782], ["N", 0.0, 0.8333, 0.4782], ["N", 1.0, 0.3333, 0.4782], ["Ga", 0.1667, 0.6667, 0.4361], ["Ga", 0.3333, 1.0, 0.4361], ["Ga", 0.1667, 0.1667, 0.4361], ["Ga", 0.3333, 0.5, 0.4361], ["Ga", 0.5, 0.8333, 0.4361], ["Ga", 0.5, 0.3333, 0.4361], ["Ga", 0.6667, 0.6667, 0.4361], ["Ga", 0.8333, 1.0, 0.4361], ["Ga", 0.6667, 0.1667, 0.4361], ["Ga", 0.8333, 0.5, 0.4361], ["Ga", 0.0, 0.8333, 0.4361], ["Ga", 1.0, 0.3333, 0.4361], ["N", 0.0, 0.5, 0.4223], ["N", 0.1667, 0.8333, 0.4223], ["N", 0.0, 0.0, 0.4223], ["N", 0.1667, 0.3333, 0.4223], ["N", 0.3333, 0.6667, 0.4223], ["N", 0.3333, 0.1667, 0.4223], ["N", 0.5, 0.5, 0.4223], ["N", 0.6667, 0.8333, 0.4223], ["N", 0.5, 0.0, 0.4223], ["N", 0.6667, 0.3333, 0.4223], ["N", 0.8333, 0.6667, 0.4223], ["N", 0.8333, 0.1667, 0.4223], ["Ga", 0.0, 0.5, 0.3802], ["Ga", 0.1667, 0.8333, 0.3802], ["Ga", 0.0, 0.0, 0.3802], ["Ga", 0.1667, 0.3333, 0.3802], ["Ga", 0.3333, 0.6667, 0.3802], ["Ga", 0.3333, 0.1667, 0.3802], ["Ga", 0.5, 0.5, 0.3802], ["Ga", 0.6667, 0.8333, 0.3802], ["Ga", 0.5, 0.0, 0.3802], ["Ga", 0.6667, 0.3333, 0.3802], ["Ga", 0.8333, 0.6667, 0.3802], ["Ga", 0.8333, 0.1667, 0.3802], ["N", 0.1667, 0.6667, 0.3664], ["N", 0.3333, 1.0, 0.3664], ["N", 0.1667, 0.1667, 0.3664], ["N", 0.3333, 0.5, 0.3664], ["N", 0.5, 0.8333, 0.3664], ["N", 0.5, 0.3333, 0.3664], ["N", 0.6667, 0.6667, 0.3664], ["N", 0.8333, 1.0, 0.3664], ["N", 0.6667, 0.1667, 0.3664], ["N", 0.8333, 0.5, 0.3664], ["N", 0.0, 0.8333, 0.3664], ["N", 1.0, 0.3333, 0.3664], ["H", 0.3333, 1.0, 0.3445], ["H", 0.1667, 0.1667, 0.3445], ["H", 0.3333, 0.5, 0.3445], ["H", 0.5, 0.8333, 0.3445], ["H", 0.6667, 0.6667, 0.3445], ["H", 0.6667, 0.1667, 0.3445], ["H", 0.8333, 0.5, 0.3445], ["H", 0.0, 0.8333, 0.3445], ["H", 1.0, 0.3333, 0.3445], ["Ga", 0.0066, 0.4996, 0.002], ["Ga", 0.1559, 0.8239, 0.999], ["Ga", 0.0042, 0.0057, 0.0], ["Ga", 0.1687, 0.3341, 0.9985], ["Ga", 0.3383, 0.6758, 0.0015], ["Ga", 0.3369, 0.1682, 0.9977], ["Ga", 0.5012, 0.5042, 0.0067], ["Ga", 0.6675, 0.839, 0.997], ["Ga", 0.4988, 0.0029, 0.9994], ["Ga", 0.6806, 0.3514, 0.9992], ["Ga", 0.8319, 0.6775, 0.0025], ["Ga", 0.8321, 0.1679, 0.9968], ["N", 0.1684, 0.6681, 0.0148], ["N", 0.3273, 0.995, 0.0125], ["N", 0.1744, 0.1734, 0.0137], ["N", 0.3333, 0.503, 0.0137], ["N", 0.5048, 0.8409, 0.0144], ["N", 0.5063, 0.3381, 0.0128], ["N", 0.6644, 0.6728, 0.0148], ["N", 0.8343, 0.004, 0.0125], ["N", 0.6688, 0.1759, 0.012], ["N", 0.8431, 0.5118, 0.0146], ["N", 0.0007, 0.8389, 0.0148], ["N", 0.9999, 0.3302, 0.0134], ["Ga", 0.1668, 0.6677, 0.0563], ["Ga", 0.3321, 0.9985, 0.0548], ["Ga", 0.1679, 0.1676, 0.0552], ["Ga", 0.3311, 0.4998, 0.0563], ["Ga", 0.5016, 0.8351, 0.0557], ["Ga", 0.5005, 0.3316, 0.0559], ["Ga", 0.6677, 0.6696, 0.0568], ["Ga", 0.8333, 0.0007, 0.0547], ["Ga", 0.6675, 0.1676, 0.0547], ["Ga", 0.8347, 0.5013, 0.0562], ["Ga", 0.0012, 0.835, 0.0562], ["Ga", 0.9993, 0.3316, 0.0554], ["N", 0.0, 0.5, 0.0697], ["N", 0.1667, 0.8333, 0.0697], ["N", 0.0, 0.0, 0.0697], ["N", 0.1667, 0.3333, 0.0697], ["N", 0.3333, 0.6667, 0.0697], ["N", 0.3333, 0.1667, 0.0697], ["N", 0.5, 0.5, 0.0697], ["N", 0.6667, 0.8333, 0.0697], ["N", 0.5, 0.0, 0.0697], ["N", 0.6667, 0.3333, 0.0697], ["N", 0.8333, 0.6667, 0.0697], ["N", 0.8333, 0.1667, 0.0697], ["Ga", 0.0, 0.5, 0.1118], ["Ga", 0.1667, 0.8333, 0.1118], ["Ga", 0.0, 0.0, 0.1118], ["Ga", 0.1667, 0.3333, 0.1118], ["Ga", 0.3333, 0.6667, 0.1118], ["Ga", 0.3333, 0.1667, 0.1118], ["Ga", 0.5, 0.5, 0.1118], ["Ga", 0.6667, 0.8333, 0.1118], ["Ga", 0.5, 0.0, 0.1118], ["Ga", 0.6667, 0.3333, 0.1118], ["Ga", 0.8333, 0.6667, 0.1118], ["Ga", 0.8333, 0.1667, 0.1118], ["N", 0.1667, 0.6667, 0.1255], ["N", 0.3333, 1.0, 0.1255], ["N", 0.1667, 0.1667, 0.1255], ["N", 0.3333, 0.5, 0.1255], ["N", 0.5, 0.8333, 0.1255], ["N", 0.5, 0.3333, 0.1255], ["N", 0.6667, 0.6667, 0.1255], ["N", 0.8333, 1.0, 0.1255], ["N", 0.6667, 0.1667, 0.1255], ["N", 0.8333, 0.5, 0.1255], ["N", 0.0, 0.8333, 0.1255], ["N", 1.0, 0.3333, 0.1255], ["Ga", 0.1667, 0.6667, 0.1677], ["Ga", 0.3333, 1.0, 0.1677], ["Ga", 0.1667, 0.1667, 0.1677], ["Ga", 0.3333, 0.5, 0.1677], ["Ga", 0.5, 0.8333, 0.1677], ["Ga", 0.5, 0.3333, 0.1677], ["Ga", 0.6667, 0.6667, 0.1677], ["Ga", 0.8333, 1.0, 0.1677], ["Ga", 0.6667, 0.1667, 0.1677], ["Ga", 0.8333, 0.5, 0.1677], ["Ga", 0.0, 0.8333, 0.1677], ["Ga", 1.0, 0.3333, 0.1677], ["N", 0.0, 0.5, 0.1814], ["N", 0.1667, 0.8333, 0.1814], ["N", 0.0, 0.0, 0.1814], ["N", 0.1667, 0.3333, 0.1814], ["N", 0.3333, 0.6667, 0.1814], ["N", 0.3333, 0.1667, 0.1814], ["N", 0.5, 0.5, 0.1814], ["N", 0.6667, 0.8333, 0.1814], ["N", 0.5, 0.0, 0.1814], ["N", 0.6667, 0.3333, 0.1814], ["N", 0.8333, 0.6667, 0.1814], ["N", 0.8333, 0.1667, 0.1814], ["Ga", 0.0, 0.5, 0.2235], ["Ga", 0.1667, 0.8333, 0.2235], ["Ga", 0.0, 0.0, 0.2235], ["Ga", 0.1667, 0.3333, 0.2235], ["Ga", 0.3333, 0.6667, 0.2235], ["Ga", 0.3333, 0.1667, 0.2235], ["Ga", 0.5, 0.5, 0.2235], ["Ga", 0.6667, 0.8333, 0.2235], ["Ga", 0.5, 0.0, 0.2235], ["Ga", 0.6667, 0.3333, 0.2235], ["Ga", 0.8333, 0.6667, 0.2235], ["Ga", 0.8333, 0.1667, 0.2235], ["N", 0.1667, 0.6667, 0.2373], ["N", 0.3333, 1.0, 0.2373], ["N", 0.1667, 0.1667, 0.2373], ["N", 0.3333, 0.5, 0.2373], ["N", 0.5, 0.8333, 0.2373], ["N", 0.5, 0.3333, 0.2373], ["N", 0.6667, 0.6667, 0.2373], ["N", 0.8333, 1.0, 0.2373], ["N", 0.6667, 0.1667, 0.2373], ["N", 0.8333, 0.5, 0.2373], ["N", 0.0, 0.8333, 0.2373], ["N", 1.0, 0.3333, 0.2373], ["H", 0.3333, 1.0, 0.2593], ["H", 0.1667, 0.1667, 0.2593], ["H", 0.3333, 0.5, 0.2593], ["H", 0.5, 0.8333, 0.2593], ["H", 0.6667, 0.6667, 0.2593], ["H", 0.6667, 0.1667, 0.2593], ["H", 0.8333, 0.5, 0.2593], ["H", 0.0, 0.8333, 0.2593], ["H", 1.0, 0.3333, 0.2593], ["Y", 0.1949, 0.526, 0.9332], ["Y", 0.5704, 0.7605, 0.7891], ["O", 0.7094, 0.6821, 0.6943], ["O", 0.2546, 0.7618, 0.7516], ["Y", 0.4947, 0.8311, 0.9349], ["O", 0.1545, 0.6537, 0.6934], ["O", 0.3095, 0.225, 0.8219], ["O", 0.984, 0.0682, 0.7435], ["Y", 0.1699, 0.155, 0.8627], ["Y", 0.3839, 0.8189, 0.6755], ["Y", 0.728, 0.1123, 0.8547], ["O", 0.2484, 0.9942, 0.8545], ["O", 0.9049, 0.6589, 0.7579], ["Ta", 0.9204, 0.3617, 0.7912], ["Ta", 0.6052, 0.1297, 0.7847], ["O", 0.6959, 0.4652, 0.8422], ["O", 0.4321, 0.5988, 0.7573], ["O", 0.332, 0.9496, 0.9089], ["Y", 0.2309, 0.5564, 0.734], ["O", 0.8588, 0.2435, 0.7568], ["O", 0.4674, 0.4494, 0.7005], ["O", 0.6493, 0.8261, 0.9588], ["O", 0.0922, 0.7762, 0.9597], ["O", 0.3669, 0.6654, 0.9037], ["Ta", 0.1779, 0.998, 0.6693], ["O", 0.5839, 0.1273, 0.7433], ["O", 0.7757, 0.1898, 0.8105], ["O", 0.8654, 0.3457, 0.8606], ["O", 0.6662, 0.3049, 0.6422], ["O", 0.7362, 0.4005, 0.9597], ["O", 0.0158, 0.5073, 0.9616], ["O", 0.1929, 0.3538, 0.762], ["Y", 0.6379, 0.4546, 0.6715], ["O", 0.8353, 0.6645, 0.6451], ["O", 0.9162, 0.5893, 0.9085], ["O", 0.8221, 0.2184, 0.6976], ["O", 0.8124, 0.1566, 0.6438], ["O", 0.4663, 0.9241, 0.8571], ["O", 0.3981, 0.64, 0.8177], ["Y", 0.7624, 0.348, 0.7287], ["O", 0.6948, 0.804, 0.7425], ["Y", 0.3431, 0.0018, 0.7394], ["Ta", 0.0482, 0.364, 0.8638], ["Ta", 0.8513, 0.8654, 0.8338], ["O", 0.5098, 0.0061, 0.6439], ["O", 0.4365, 0.2437, 0.8744], ["O", 0.0293, 0.0119, 0.8248], ["Y", 0.7292, 0.539, 0.7905], ["O", 0.1206, 0.8956, 0.7616], ["O", 0.3451, 0.662, 0.6432], ["O", 0.4149, 0.6595, 0.7025], ["Y", 0.2944, 0.4168, 0.8058], ["O", 0.2964, 0.1246, 0.6424], ["O", 0.2921, 0.1698, 0.7453], ["Ta", 0.1613, 0.217, 0.7343], ["O", 0.8801, 0.7547, 0.8583], ["O", 0.1442, 0.1158, 0.6938], ["O", 0.1583, 0.3538, 0.7053], ["Y", 0.2142, 0.0012, 0.8066], ["O", 0.0599, 0.3547, 0.9047], ["Ta", 0.5112, 0.3202, 0.8371], ["Y", 0.3426, 0.692, 0.8583], ["O", 0.9243, 0.5291, 0.8066], ["O", 0.9539, 0.159, 0.8638], ["O", 0.8256, 0.1723, 0.9564], ["O", 0.6139, 0.1316, 0.894], ["O", 0.0442, 0.5095, 0.7614], ["O", 0.995, 0.9801, 0.6449], ["Y", 0.1906, 0.9951, 0.9371], ["O", 0.6059, 0.2586, 0.6938], ["O", 0.1456, 0.7764, 0.81], ["O", 0.1248, 0.0968, 0.9066], ["O", 0.8535, 0.5214, 0.6945], ["O", 0.7713, 0.7601, 0.8003], ["O", 0.8462, 0.9649, 0.6935], ["Y", 0.3337, 0.4825, 0.6682], ["O", 0.691, 0.8254, 0.642], ["O", 0.3588, 0.1602, 0.9596], ["O", 0.2974, 0.9654, 0.6927], ["O", 0.0582, 0.3658, 0.8152], ["Ta", 0.8199, 0.8244, 0.6667], ["O", 0.7097, 0.3367, 0.7779], ["Y", 0.9147, 0.5697, 0.8584], ["O", 0.3355, 0.6848, 0.9627], ["Ta", 0.4136, 0.0426, 0.8756], ["O", 0.1664, 0.3457, 0.9591], ["O", 0.6247, 0.9695, 0.7778], ["O", 0.4083, 0.0382, 0.7857], ["Ta", 0.912, 0.594, 0.9474], ["O", 0.6352, 0.5214, 0.7465], ["Ta", 0.0083, 0.6437, 0.6718], ["Y", 0.9892, 0.1886, 0.6734], ["O", 0.5508, 0.1779, 0.8287], ["O", 0.0292, 0.0215, 0.9615], ["Ta", 0.5557, 0.6082, 0.726], ["O", 0.2326, 0.3854, 0.8552], ["O", 0.9981, 0.8208, 0.6887], ["O", 0.7103, 0.9033, 0.8433], ["O", 0.8124, 0.672, 0.9632], ["Ta", 0.0849, 0.7032, 0.7737], ["Y", 0.0077, 0.1674, 0.9337], ["Y", 0.917, 0.8402, 0.7345], ["O", 0.9978, 0.5241, 0.6427], ["Ta", 0.6604, 0.1521, 0.6694], ["O", 0.5135, 0.4536, 0.8078], ["Y", 0.6524, 0.1978, 0.9385], ["Y", 0.7403, 0.0311, 0.7314], ["O", 0.1492, 0.8224, 0.6454], ["O", 0.1181, 0.5696, 0.8629], ["O", 0.1512, 0.3226, 0.6432], ["O", 0.4974, 0.4797, 0.642], ["O", 0.5825, 0.9867, 0.6947], ["O", 0.5137, 0.0091, 0.9601]]}, "definitions": "The barrier for holes is the channel's valence edge less the insulator's, and that for electrons is the insulator's conduction edge less the channel's. By our own rule, the glass's valence edge passes over one filled level for every 20 anions, which in oxides usually puts it 0.2 to 0.7 eV under the highest, and with nitrogen can put it further. Its conduction edge passes over up to as many empty levels that are spread over fewer than ten atoms.", "run_times": ["r²SCAN and HSE06 on the channel's crystal (4 atoms): 11 s on 16 vCPUs (Intel Xeon).", "melt, quench and vibrations of the glass with PET-MAD, 6 runs (99 atoms): 1,949 to 2,070 s each on 4 vCPUs (AMD EPYC).", "r²SCAN relaxation of the glass in the DFT code, 6 runs (99 atoms): 254 to 506 s each on 16 vCPUs (AMD EPYC).", "levels of the glass in the DFT code, once with HSE06 and twice with dielectric-dependent PBE0, 6 runs (99 atoms): 186 to 446 s each on 16 vCPUs (AMD EPYC, Intel Xeon).", "melt and quench of the insulator on the channel with PET-MAD, 10 runs (281 atoms): 1,383 to 4,446 s each on 16 vCPUs (AMD EPYC).", "r²SCAN relaxation of the stack in the DFT code, 10 runs (371 atoms): 373 to 1,500 s each on 16 vCPUs (AMD EPYC, Intel Xeon)."]}